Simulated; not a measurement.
{"material": "amorphous Al₆₅Si₃₅ oxynitride with 48% N", "nominal_atomic_percent": {"Al": 27.65, "N": 27.58, "O": 29.88, "Si": 14.89}, "how_its_cells_were_made": "The learned potential PET-MAD-S 1.6 cooled 6 melts of about 101 atoms (starting temperature 3800 to 4200 K) at 83 to 91 K/ps, with its pressure corrected to DFT's, to 45% of their starting temperature, and then to 300 K in a few ps. VASP, in r²SCAN+rVV10 without spin, then relaxed each glass's atoms and volume at 0 K. Springs kept the hot anions from pairing. So fast a quench leaves more disorder than a real glass has, and the composition may really crystallise or unmix.", "cell": "Number 4 of 6. One cell's values scatter about the glass's.", "atoms_in_the_cell": {"Al": 28, "N": 28, "O": 30, "Si": 15}, "structure": {"method": "A learned potential's quench, last relaxed in r²SCAN+rVV10 by our DFT code.", "cubic_cell_side_angstrom": 10.34, "positions_angstrom": {"Al": [[1.46, 3.09, 6.01], [3.11, 1.19, 1.76], [6.49, 1.4, 5.54], [3.88, 4.92, 0.93], [7.63, 8.8, 5.62], [5.92, 8.14, 7.39], [1.93, 6.18, 5.73], [5.4, 2.52, 2.37], [9.86, 2.58, 8.67], [6.11, 6.1, 5.97], [1.21, 9.73, 0.79], [9.83, 4.94, 4.3], [4.77, 5.76, 9.07], [9.87, 2.49, 3.85], [2.25, 4.15, 8.36], [4.51, 0.41, 7.73], [9.19, 8.58, 8.06], [2.59, 3.64, 3.62], [6.0, 7.43, 1.3], [1.77, 6.74, 10.06], [2.09, 1.27, 8.71], [9.14, 6.52, 1.42], [3.6, 0.97, 4.84], [7.85, 9.92, 3.41], [9.96, 5.19, 9.59], [7.74, 0.46, 8.75], [4.99, 2.64, 9.42], [1.69, 6.38, 2.83]], "N": [[7.9, 0.29, 1.68], [2.46, 10.02, 7.8], [5.71, 4.93, 4.7], [0.8, 3.72, 4.32], [4.69, 1.61, 0.8], [5.66, 5.78, 0.43], [6.49, 3.9, 9.0], [7.94, 0.32, 5.2], [10.23, 6.2, 5.62], [9.7, 2.24, 2.06], [1.28, 7.89, 3.84], [5.99, 7.88, 5.52], [5.96, 0.79, 8.99], [1.3, 1.12, 0.06], [3.73, 4.25, 9.53], [1.19, 2.6, 7.81], [6.94, 2.95, 6.38], [5.18, 6.98, 2.91], [10.23, 9.46, 6.72], [8.67, 8.39, 4.17], [9.19, 4.26, 8.03], [2.87, 5.6, 4.1], [7.66, 5.47, 6.56], [4.27, 4.09, 2.52], [10.03, 6.15, 2.97], [6.97, 3.14, 1.37], [2.24, 10.0, 2.26], [7.52, 9.0, 7.46]], "O": [[4.13, 1.38, 3.24], [3.66, 9.92, 10.03], [6.34, 2.37, 4.0], [2.13, 7.75, 6.52], [1.63, 8.53, 9.82], [7.87, 7.79, 1.28], [8.47, 3.8, 4.24], [8.93, 1.27, 7.6], [2.9, 2.54, 5.11], [6.17, 9.49, 3.44], [0.1, 6.55, 0.33], [3.82, 8.94, 4.22], [10.08, 9.01, 1.42], [2.51, 6.08, 1.27], [0.24, 3.54, 10.25], [8.37, 5.25, 0.34], [5.78, 9.02, 0.57], [9.45, 6.87, 8.21], [4.93, 0.68, 6.0], [10.27, 1.56, 5.31], [2.27, 4.69, 6.64], [5.43, 6.42, 7.61], [4.58, 8.97, 7.99], [2.06, 10.19, 5.12], [2.03, 2.72, 2.01], [3.46, 7.13, 9.28], [3.75, 1.91, 8.33], [8.59, 1.81, 9.89], [8.75, 9.49, 9.6], [1.27, 5.5, 8.9]], "Si": [[1.59, 9.29, 6.54], [8.6, 9.29, 0.89], [10.01, 7.45, 4.18], [2.29, 9.21, 3.69], [3.14, 8.78, 8.94], [5.29, 8.29, 4.01], [7.46, 4.04, 7.59], [8.23, 1.94, 1.19], [9.25, 5.76, 7.02], [5.19, 0.1, 0.07], [0.71, 2.41, 1.02], [6.89, 3.73, 4.84], [4.56, 5.47, 3.55], [9.37, 0.54, 6.18], [6.9, 4.48, 0.26]]}}, "density": {"method": "The volume that VASP's r²SCAN+rVV10 gave after the learned potential's quench.", "known_error": "It was 4% from the measured density (root mean square) in 45 oxide glasses and dense films.", "g_per_cm3": 3.08}, "thermal_conductivity": {"method": "Calculated by the harmonic theory of Allen and Feldman, in r²SCAN+rVV10 without spin, by our plane-wave PAW DFT code. That relaxed the cell's atoms again at its volume, to 0.003 eV/Å, and found its force constants by perturbation theory, at 500 eV and Γ. They were interpolated to 4×4×4 wavevectors, with the long-ranged forces of the Born charges. A mode's diffusivity sums its couplings to the others by the heat flux, and we gave that sum's delta function a Gaussian's standard deviation of 1.6 meV, which is four spacings of the lower half of the modes. The modes have Bose–Einstein statistics, and the structure is frozen at every temperature. Anharmonicity, the long free paths of sound waves, any electrons' heat and a film's interfaces are left out.", "known_error": "It usually reads low, and it failed its check on films. For about 55 bulk oxide glasses at room temperature, it gave a median 0.8 of the measured value, and 0.65 to 1.1 for eight in ten. About a quarter of those were measured as diffusivities, which we multiplied by our own heat capacities. For 19 oxide and nitride films the median was 0.8 too, but that range was 0.5 to 1.6, and it predicted the changes between one laboratory's films no better than assuming none. In–Zn and In–Ga–Zn oxides read 0.45 to 0.75, and no oxide of Hf or Zr could be checked. Other temperatures are nearly unchecked, and the cold values can be much lower still, as Si₃N₄'s was at 100 K.", "cautions": ["Some of these results are doubtful; see the notes after them."], "at_300_k_w_per_m_k": 1.5, "along_x_y_and_z_at_300_k_w_per_m_k": [1.48, 1.49, 1.53], "by_temperature_w_per_m_k": {"100 K": 0.562, "150 K": 0.9, "200 K": 1.16, "250 K": 1.36, "300 K": 1.5, "400 K": 1.69, "500 K": 1.8, "600 K": 1.87}, "notes_on_the_results": {"cautions": ["In this cell, halving or doubling the Gaussian changes the value at 100 K by 14%."]}}, "dielectric_response": {"method": "Perturbation theory in r²SCAN+rVV10 by our DFT code, on a shifted 2×2×2 mesh, with the ions' part from the harmonic modes at Γ. One soft mode can dominate that part in a cell.", "known_error": "These weren't themselves checked against measurements. In 356 oxide cells both constants were a median 2% above those of a method in VASP, whose static constant erred by about 25% against measured oxides. That one was 1.6 to 1.8 times too high for five of nine films with much La or Zr, and only 0.4 to 0.6 of the four highest measured constants, those of Nb₂O₅, SrTa₂O₆, LaLuO₃ and a bismuth borate.", "electronic_dielectric_constant": 3.45, "static_dielectric_constant": 9.75, "mean_born_charges_e": {"Al": 2.77, "N": -2.32, "O": -2.01, "Si": 3.19}}, "run_times": ["r²SCAN+rVV10 relaxation, perturbation theory with a field and Allen–Feldman sums in our DFT code (101 atoms): 344 s on 16 vCPUs (AMD EPYC)."]}